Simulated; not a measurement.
{"molecule": "MoOF2", "what": "The cross section and rate for the ionisation of difluorooxomolybdenum by electrons, with its polarisability, in the gas", "formula": "F2MoO", "about": "Each species is calculated as one molecule in vacuum, in its lowest form found. Molecules are chosen to fill series, and some have never been made.", "series": ["The ions of MOF2, in the gas", "The ions of MoF2X (X doubly bound), in the gas", "The ions of Mo(O)X2, in the gas", "The ions of MoOₙF2, in the gas", "The ions of MoOFₙ, in the gas"], "method": {"structure": "The lowest form found of the neutral, a triplet, from starts that the learned potential OrbMol-v2 proposed. It was relaxed in ωB97X-D3(BJ), in PySCF.", "cross_section": "The binary-encounter-Bethe (BEB) model of Kim and Rudd (Phys. Rev. A 50, 3954), a formula with no fitted constant, on the binding and kinetic energies of Hartree–Fock orbitals from PySCF 2.15.1. Those are in def2-TZVP. The level with the largest share (99%) of the orbital that ωB97X-D3(BJ)'s ion lacks is moved to ωB97M-V's vertical ionisation energy, as is any that lies above that, and the others keep Hartree–Fock's energies, which are often too deep. The rates depend strongly on those levels, so they're rougher than the peak. It's the total over all the ions that a collision gives, but leaves out excitation followed by autoionisation. Orbitals of like energies are listed together. Atoms beyond Ne have that basis uncontracted, and SBKJC core potentials, after Huo and Kim (Chem. Phys. Lett. 319, 576). Ionisation from those cores is left out.", "on_G₀W₀'s_levels": "The same sum, on ωB97X-D3(BJ)'s orbitals in that basis, with their binding energies from PySCF's G₀W₀ (density-fitted, by analytic continuation), and with no level moved. Each estimates a band of the photoelectron spectrum, without spin–orbit coupling, though beyond about 20 eV a real band often breaks up into satellites. Levels that DFT puts deeper than 40 eV only keep DFT's energies, and are marked so. A level's make-up is Löwdin's, in the free atoms' orbitals. Each spin has levels of its own, which only roughly stand for the ion's multiplets.", "dipole_and_polarisability": "ωB97M-V without its VV10 term, in PySCF, with all electrons in x2c-TZVPPall and diffuse functions. The polarisability is the electronic part alone, from the dipole in small static fields."}, "checks_against_measurements": ["On 1 measured peak cross section of a transition metal's compound, BEB on Hartree–Fock's levels is off by 0.30 Å² (2.0%), but that is too few to judge. BEB on G₀W₀'s levels is off by 9.7%.", "The rates, and the cross sections away from the peak, aren't checked.", "On 23 measured first photoelectron bands of transition metals' compounds (mostly closed shells), G₀W₀ is off by a mean of 0.25 eV (2.6%) and at most 0.7 eV, which passes the limit of 5% that was set beforehand. Their deeper levels aren't checked.", "On 16 measured polarisabilities (of hydrides, halides, three metallocenes and OsO4), ωB97M-V is off by a mean of 0.31 Å³ (3.6%), which passes the limit of 6% that was set beforehand, as do its trends. It had no case like this one, so this counts as unchecked."], "vertical_ionisation_energy_eV": {"ωB97M-V": 10.11, "PBE0-D3(BJ)": 10.1, "r²SCAN-D4": 9.79, "B2GP-PLYP-D3(BJ)": 9.95, "CCSD(T)": 9.96}, "Hartree–Fock_orbitals_[binding_eV,kinetic_eV,electrons]": [[12.0, 50.9, 1], [12.6, 72.4, 1, "moved to the ionisation energy"], [14.1, 51.3, 1], [14.8, 62.8, 1], [15.9, 71.4, 2], [16.2, 77.8, 1], [16.8, 74.3, 1], [17.1, 81.6, 3], [17.5, 66.4, 1], [18.1, 75.3, 3], [18.5, 76.5, 3], [18.8, 74.4, 2], [33.7, 82.1, 1], [35.9, 86.3, 1], [41.8, 106.0, 4], [50.4, 51.8, 1], [52.0, 51.4, 1], [54.2, 49.9, 1], [56.4, 50.0, 3], [83.7, 33.1, 1], [87.0, 32.7, 1], [561.5, 794.6, 2], [714.9, 1013.4, 4]], "BEB_cross_section_Å²": {"12 eV": 0.0724, "15 eV": 0.305, "20 eV": 1.22, "30 eV": 3.36, "50 eV": 5.53, "70 eV": 6.46, "100 eV": 6.88, "200 eV": 6.26, "500 eV": 4.1, "1000 eV": 2.6}, "its_peak": {"eV": 110, "Å²": 6.9}, "BEB_rate_coefficient_for_Maxwellian_electrons_m³_per_s": {"kT = 2 eV": {"value": 5.5e-17, "with_the_methods'_highest_and_lowest_ionisation_energies": [5.5e-17, 6.2e-17]}, "kT = 3 eV": {"value": 5.6e-16, "with_the_methods'_highest_and_lowest_ionisation_energies": [5.6e-16, 5.9e-16]}, "kT = 5 eV": {"value": 4.7e-15, "with_the_methods'_highest_and_lowest_ionisation_energies": [4.7e-15, 4.9e-15]}, "kT = 10 eV": {"value": 3.2e-14, "with_the_methods'_highest_and_lowest_ionisation_energies": [3.2e-14, 3.3e-14]}}, "on_G₀W₀'s_levels": {"G₀W₀_levels_[binding_eV,kinetic_eV,electrons,make-up]": [[10.0, 71.6, 1, "74% Mo 4d, 23% F 2p"], [10.2, 48.6, 1, "67% Mo 4d"], [13.6, 69.7, 2, "66% O 2p, 28% F 2p"], [13.9, 79.1, 1, "47% O 2p, 42% F 2p"], [14.1, 79.1, 1, "47% F 2p, 40% O 2p"], [14.2, 66.8, 2, "52% O 2p, 35% F 2p"], [15.0, 82.5, 3, "95% F 2p"], [15.2, 68.3, 1, "53% F 2p, 26% O 2p"], [15.8, 74.7, 3, "71% F 2p"], [16.1, 74.9, 2, "64% F 2p"], [16.4, 74.1, 2, "65% F 2p, 22% Mo 4d"], [16.7, 72.7, 1, "58% F 2p, 24% Mo 4d"], [29.2, 85.6, 2, "81% O 2s"], [36.0, 107.6, 4, "91% F 2s"], [46.8, 50.8, 2, "97% Mo 4p", "DFT's"], [49.0, 50.0, 4, "95% Mo 4p", "DFT's"], [75.2, 33.1, 2, "97% Mo 4s", "DFT's"], [524.7, 793.8, 2, "100% O 1s", "DFT's"], [673.6, 1012.9, 4, "100% F 1s", "DFT's"]], "BEB_cross_section_Å²": {"10 eV": 0.000249, "12 eV": 0.165, "15 eV": 0.539, "20 eV": 2.1, "30 eV": 4.57, "50 eV": 7.0, "70 eV": 7.98, "100 eV": 8.35, "200 eV": 7.42, "500 eV": 4.78, "1000 eV": 3.01}, "its_peak": {"eV": 102, "Å²": 8.35}, "BEB_rate_coefficient_for_Maxwellian_electrons_m³_per_s": {"kT = 2 eV": 1e-16, "kT = 3 eV": 9.6e-16, "kT = 5 eV": 7.4e-15, "kT = 10 eV": 4.5e-14}, "agreement": "Its first level, at 9.99 eV, is 1% below ωB97M-V's vertical ionisation energy without its spin–orbit shift. Its peak is 21% above that on Hartree–Fock's levels, and its rate at kT = 3 eV is 73% above theirs."}, "in_ωB97M-V": {"dipole_moment_D": 0.17, "mean_polarisability_Å³": 5.75}, "atoms_in_ωB97X-D3(BJ)_Å": "Mo 0.000 0.000 0.000; O 0.758 -0.962 -1.103; F -0.020 1.872 -0.152; F -0.899 -0.704 1.492", "run_times": ["ωB97X-D3(BJ) relaxations of a neutral species, with its vibrations, and its single points in four functionals and with spin–orbit coupling, and its ions at that structure, its Hartree–Fock orbitals and its dipole in small fields, in PySCF (4 atoms): 440 s on 4 vCPUs (AMD EPYC).", "ωB97X-D3(BJ) single points of a neutral and its cation, with the neutral's Hartree–Fock orbitals and G0W0 levels, in PySCF (4 atoms): 42 s on 4 vCPUs (Intel Xeon)."]}